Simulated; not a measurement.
{"formula": "Ca2(C2O4)Cl2·2H2O", "space_group": "C2/m", "property": "elastic stiffness", "method": {"name": "r²SCAN, from the stresses under strains of about 1% with the atoms relaxed, at 0 K", "program": "dft", "known_error": "In our tests of r²SCAN on semiconductors and insulators without moments, the bulk modulus was typically 6% from the measured one (167 crystals), and the shear modulus 4%, mostly too high (57)."}, "notes": ["The constants are the independent ones, in Voigt's notation, with x along a and y in the plane of a and b.", "The first three moduli are a polycrystal's, as Hill's means of Reuss's and Voigt's bounds, and they give the sound speeds and the Debye temperature. The hydrostatic bulk modulus is a single crystal's, in the limit of zero pressure. The minimum conductivity is Cahill's estimate of what vibrations alone would carry in the same solid fully disordered, at high temperature, and isn't the crystal's.", "An elastically stable crystal can still have unstable vibrations.", "The remaining notes are on the crystal's structure and ground state.", "The gap in r²SCAN is typically 20 to 30% too narrow, by our tests."], "values": {"bulk_modulus_GPa": 48.3, "shear_modulus_GPa": 27.1, "young_modulus_GPa": 68.5, "poisson_ratio": 0.26, "elastically_stable": true, "elastic_constants_GPa": {"C11": 148, "C12": 41.9, "C13": 23.2, "C22": 99.0, "C23": 20.1, "C33": 58.5, "C44": 19.0, "C55": 17.6, "C66": 37.1, "C15": 9.1, "C25": 3.5, "C35": -0.8, "C46": 0.6}, "density_g_per_cm3": 2.43, "hydrostatic_bulk_modulus_GPa": 43.7, "bulk_modulus_bounds_GPa": [43.7, 52.9], "shear_modulus_bounds_GPa": [24.8, 29.5], "universal_anisotropy_index": 1.2, "bulk_over_shear_modulus": 1.78, "young_moduli_along_x_y_z_GPa": [123, 83.7, 52.4], "linear_compressibilities_along_x_y_z_per_TPa": [2.99, 6.11, 13.8], "longitudinal_sound_speed_km_per_s": 5.9, "transverse_sound_speed_km_per_s": 3.34, "mean_sound_speed_km_per_s": 3.72, "debye_temperature_K": 487, "minimum_lattice_thermal_conductivity_W_per_m_K": 1.4}, "structure": {"cell": {"a": 9.779, "b": 7.346, "c": 6.931, "beta": 130.84}, "sites": [["Ca", "4i", 0.1364, 0, 0.8866], ["H", "8j", 0.0903, 0.2722, 0.5282], ["C", "4g", 0, 0.3942, 0], ["O", "4h", 0, 0.1895, 0.5], ["O", "8j", 0.1108, 0.3178, 0.9916], ["Cl", "4i", 0.2362, 0, 0.3784]], "relaxed_in": "r²SCAN", "starting_structure": "a measured one from the Crystallography Open Database"}, "ground_state": {"method": "r²SCAN", "program": "dft", "energy_above_hull_meV_per_atom": 2, "magnetic_order": "none"}, "run_times": {"this_property": ["r²SCAN relaxation in a fixed cell for the elastic constants, 9 runs (16 atoms, 100 k-points): from 8 s (5 steps) to 25 s (4 steps) on 16 vCPUs (AMD EPYC), summing to 2.1 min."]}}